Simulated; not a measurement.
{"formula": "Ni2HfSi", "space_group": "P6_3/mmc", "property": "optical response and colour of a metal", "method": {"name": "r²SCAN", "program": "dft", "known_error": "In our tests on 21 metals, its reflectance near 633 nm missed the measured one by 4 percentage points in the median, but by 19 to 28 in copper, TiN and AuAl₂, and in an earlier test by 38 in VN."}, "notes": ["The spectrum is that of independent particles, without local fields or spin–orbit coupling. The free electrons' damping isn't calculated, but taken as 0.1 eV. The transitions between bands are smeared by 0.1 eV, and their lifetimes, which would smooth peaks and dips, are left out.", "A reflectance is a flat surface's at normal incidence, and the colour is that of its mirror reflection in daylight. They and ε are means over polarisations. The film is free-standing and has that mean ε, and the sunlight is AM1.5G. The sphere is far smaller than the wavelength, and a value for a range is a mean over photon energy. The dip is the lowest clear local minimum from 390 to 750 nm, and its place is only rough.", "These are the figures of the magnetic order that is given, and can change much with that order. The plasma energy and colour can be far off if the moments are false.", "The lowest plasmon is taken as the first energy at which ε₁ rises through zero with an ε₂ under 2, or under 5 if that zero is sharp. The strongest peak of energy loss can lie far higher. Over 8 eV ε₁ often grazes zero, so the plasmon can be many eV wide, and another zero could have counted. Its energy hasn't been tested against measurement."], "caution": "The crystal's structure or ground state is in some doubt; see the notes after the results.", "values": {"unscreened_plasma_energy_of_free_electrons_eV": 3.76, "least_unscreened_plasma_energy_over_polarisations_eV": 2.31, "polarisation_of_plasmon_and_onset": "across c", "lowest_plasmon_eV": 16.88, "interband_onset_eV": null, "reflectance_percent": {"450 nm": 41, "550 nm": 42, "633 nm": 40, "650 nm": 42}, "permittivity_at_633_nm": {"ε1": 4.8, "ε2": 13}, "dip_in_reflectance": {"wavelength_nm": 610, "reflectance_percent": 39}, "interband_ε2": {"0.5 eV": 3.0, "0.75 eV": 12, "1 eV": 33, "1.25 eV": 31, "1.5 eV": 20, "2 eV": 12, "3 eV": 12, "5 eV": 11}, "colour_CIELAB": {"L*": 71, "a*": -5, "b*": 0, "C*": 5}, "sunlight_absorbed_by_an_opaque_piece_percent": 50, "daylight_through_a_10_nm_film_percent": 31, "width_of_hyperbolic_range_eV": 0.13, "absorption_of_a_small_sphere_in_water_um2_per_um3": {"400 to 700 nm": 13, "700 to 1350 nm": 5.7}, "mean_interband_ε2_from_800_to_2500_nm": 22}, "structure": {"cell": {"a": 3.933, "c": 8.043}, "sites": [["Ni", "4f", "1/3", "2/3", 0.5814], ["Hf", "2c", "1/3", "2/3", 0.25], ["Si", "2a", 0, 0, 0]], "relaxed_in": "r²SCAN", "starting_structure": "a calculated one from the Alexandria database"}, "ground_state": {"method": "r²SCAN", "program": "dft", "energy_above_hull_meV_per_atom": 44, "magnetic_order": "ferromagnetic", "kind_of_order_is_decided_in_this_method": false}, "notes_on_the_results": {"notes": ["The free electrons' plasma energy is 3.76 eV (4.3 across c and 2.3 along c). The plasmon is given for light polarised across c, where the crystal conducts best. That polarisation's ε₁ first rises through zero at 0.69 eV, but with an ε₂ of 14 that is too damped to count as a plasmon. The lowest zero that is sharp, or has little loss, is the plasmon at 16.88 eV.", "Up to 8 eV, the mean ε₂ of the transitions between bands has local peaks of 36 at 1.1 eV, 17 at 2.4 eV and 16 at 3.5 eV. For light polarised across c, the ε₂ of the transitions between bands is already over 1 at 0.3 eV, the lowest energy that is looked at, so no onset is given. A clear window, in which it stays under 1 just above the plasmon, is looked for only where the plasmon lies under 5 eV.", "At 633 nm, by axis, ε is 3.4 + 9.4i across c and 7.5 + 19i along c. Depending on the polarisation, it reflects 36% across c and 49% along c, a contrast of 12 points by the unrounded values.", "Between 0.5 and 5 eV, a small sphere of it in water absorbs with its most prominent peak at 1.92 eV, where its cross-section for each volume is 13 μm² per μm³ and ε is 2.5 + 10i for the polarisation that absorbs most. By 5 eV that cross-section has risen further, to 41. The sphere's plasmon needs ε₁ near −3.5 and a small ε₂.", "From 0.48 eV to 0.61 eV the crystal is hyperbolic: ε₁ is negative for one polarisation and positive for another, and in both larger in size than ε₂. The loss matters least at 0.52 eV, where ε is −38 + 16i across c and 12 + 5.4i along c. Its lower end is set by the positive ε₁, and just beyond it ε is 5.6 + 6.2i along c. Its upper end is set by the negative ε₁, and just beyond it ε is −13 + 13i across c.", "The remaining notes are on the crystal's structure and ground state.", "The magnetic order is undecided, since the lowest states are too close to rank with confidence. DFT often gives a metal weak moments that the real one lacks, so this one's may not be real."]}, "run_times": {"this_property": ["r²SCAN single point with independent-particle optics (8 atoms, 1,014 k-points, 65 empty bands, k·p interpolation between the k-points, spin-polarised): 22 min on 4 vCPUs (AMD EPYC)."]}}